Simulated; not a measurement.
{"material": "amorphous SiO₂/largely crystalline HfO₂ with an oxide layer of Ag", "family": "dipole layers between amorphous silica and largely crystalline hafnia", "design": {"dopant": "Ag", "codopant": null, "share": 50}, "added_cations_1e14_per_cm2": {"Ag": 7.26}, "method": "Learned potentials made this structure. NEP89 quenched the two films, and PET-MAD relaxed them, and then, with every mass set to 25 u, melted the middle of the stack at 5000 K, held it at 3200 K for 4.5 ps, cooled it to 1400 K in 9 ps and then to 100 K, and relaxed it. r²SCAN at 500 eV (PAW, Γ point, dipole correction) then relaxed it for up to 12 steps, towards 0.12 eV/Å. Atoms tagged 0 stayed where the potentials put them, and those tagged 2 moved as one body. The undoped stacks' and crystalline oxides' values were calculated beforehand in the DFT code, with the same PAW files. A threshold shift is the vacuum step of a blank, which is the same stack with a layer of HfO₂, less this stack's.", "check_against_measurements": "This method missed its check: for six elements, differences between mean shifts were 0.32 V off, where 0.25 was allowed and predicting no change gives 0.44. That supports a large change's direction, and not its size. The other quantities are unchecked. No measured shift was compared for Ag.", "limits": "There is no silicon channel, gate metal or fixed charge, and the layer was put at the interface by hand. The potentials have no explicit long-range electrostatics. PET-MAD's energies favour large dipoles more than r²SCAN's do, so it probably exaggerates differences between layers. The slab's free faces can set its gap. The melt's height is fixed by an assumed volume for each oxide, which the added thickness mostly repeats.", "note": "This is one small glass. Its step scatters from glass to glass by 0.6 to 1.2 V, depending on the layer, so only the mean of many is a prediction. A state's shares are as the DFT code divides it among the atoms, and another division would give other shares.", "zero_of_the_shifts": "The blank only adds HfO₂ to HfO₂, which should shift nothing, yet its vacuum step lies 0.26 ± 0.05 V from that of the stack with no layer, for an unknown cause. So the zero of these shifts is unsure by about that much, and those from the blank were mostly more negative than the measured ones.", "threshold_shift_of_all_cells_V": {"mean": -0.943, "standard_error": 0.082, "cells": 121, "mean_from_the_stack_with_no_layer": -0.669}, "r2SCAN": {"vacuum_step_hafnia_less_silica_eV": -0.408, "slab_gap_eV": 1.311, "highest_filled_state_shares": {"Si": 0.0, "O": 0.48, "Hf": 0.03, "Ag": 0.49}, "lowest_empty_state_shares": {"Si": 0.03, "O": 0.31, "Hf": 0.01, "Ag": 0.65}, "threshold_shift_V": -1.376, "largest_force_left_eV_per_angstrom": 0.094, "dopants": {"Ag": {"effective_coordination_number": 3.09, "oxygen_bond_angstrom": 2.295, "share_of_its_oxygens_on_Si": 0.72, "share_of_its_oxygens_on_Hf": 0.4}}, "Si_O_Si_bridges": 44, "oxygens_on_one_Si": 8, "O_O_bonds": 0}, "structure_from_the_learned_potentials": {"cell_angstrom": [10.5, 10.5, 29.0], "elements": "Si Si Si O O Si O Si O O O O O Si O Si O Si O O O Si O O Si O O O O O Si Si Si O Si Si O Si O O O O Si O Si O O O O O Si Si O O O Si Si O O O Si O O Si O O O O O O O O O O Hf O Hf Hf Hf O O Hf O O O O O O Hf Hf O Hf Hf O O Hf Hf O O Hf Hf Hf O O O Hf O Hf O Hf Hf O O O O O Hf O O Hf O O O O O O O O O O Hf O O O O O Hf O O Hf O O O Hf Ag Ag Ag O Ag O Ag Ag Ag O Ag O", "tags": "011111111000010101011101111100100011001111100111110000000001000010010111211122221121122112212122121221212111221211121122111121211211222121222221111111111111", "positions_angstrom": [[6.223, 4.49, 6.772], [6.297, 4.516, 9.854], [10.044, 3.446, 11.877], [4.665, 5.103, 13.222], [0.355, 8.391, 13.862], [1.21, 5.618, 11.013], [0.895, 5.102, 9.485], [9.814, 9.269, 12.992], [10.416, 5.051, 11.895], [4.187, 0.811, 6.122], [7.568, 8.087, 6.223], [6.368, 3.982, 8.3], [7.666, 4.291, 6.024], [5.137, 10.401, 14.676], [9.73, 7.758, 7.704], [7.474, 2.263, 11.526], [4.166, 2.169, 8.316], [0.194, 1.627, 13.925], [9.373, 4.705, 7.959], [0.651, 2.646, 12.73], [3.688, 2.837, 12.283], [4.629, 1.562, 12.167], [4.89, 8.663, 6.577], [9.961, 0.36, 13.258], [7.402, 9.52, 14.682], [4.77, 7.149, 10.88], [6.951, 6.027, 10.194], [6.657, 9.012, 10.744], [3.679, 10.112, 8.415], [10.27, 10.38, 7.432], [7.234, 10.203, 9.74], [9.988, 9.17, 8.446], [6.169, 7.696, 7.032], [6.127, 0.39, 8.597], [6.125, 7.526, 10.205], [4.003, 4.43, 11.959], [9.416, 6.224, 5.675], [9.2, 7.764, 6.17], [9.935, 3.112, 10.28], [2.544, 5.028, 11.593], [4.337, 0.445, 13.353], [9.974, 8.941, 11.388], [1.012, 8.821, 10.741], [8.571, 9.499, 9.123], [10.389, 3.931, 8.971], [5.848, 8.867, 14.463], [7.762, 0.9, 10.705], [7.301, 3.474, 10.506], [1.252, 7.21, 10.924], [8.259, 8.975, 13.432], [9.216, 4.729, 6.328], [3.746, 9.859, 6.795], [6.428, 7.874, 8.656], [5.076, 3.48, 6.167], [2.205, 9.547, 6.255], [0.645, 10.102, 6.099], [0.906, 2.618, 6.429], [0.977, 9.071, 9.066], [0.717, 1.18, 5.627], [4.853, 4.389, 10.536], [3.995, 2.358, 6.696], [5.842, 6.102, 6.734], [2.51, 2.918, 6.304], [4.596, 0.791, 9.078], [4.502, 0.871, 10.688], [0.59, 2.769, 8.049], [10.373, 3.712, 5.753], [1.931, 9.803, 11.572], [10.183, 8.895, 5.404], [6.675, 0.536, 14.673], [8.653, 2.849, 12.485], [6.158, 2.027, 12.412], [9.793, 4.664, 21.774], [6.334, 0.749, 17.928], [8.072, 4.786, 18.292], [1.776, 3.853, 16.697], [1.044, 0.529, 22.067], [6.293, 8.438, 23.164], [2.789, 3.191, 23.166], [6.293, 9.912, 21.775], [4.538, 8.565, 19.594], [9.765, 2.188, 19.475], [6.292, 1.939, 21.581], [1.002, 0.797, 20.005], [8.065, 3.345, 19.774], [4.541, 1.895, 23.539], [1.043, 1.9, 23.539], [2.282, 1.199, 17.781], [4.63, 9.98, 18.092], [9.793, 3.193, 23.166], [2.794, 9.914, 21.781], [9.803, 7.431, 19.499], [6.29, 3.19, 23.166], [9.93, 8.874, 17.942], [1.043, 7.148, 23.54], [9.796, 8.442, 23.168], [0.772, 2.206, 16.561], [2.793, 1.942, 21.581], [4.495, 3.214, 19.169], [4.542, 0.528, 22.066], [4.54, 5.776, 22.06], [7.957, 9.887, 18.102], [6.296, 7.188, 21.577], [4.509, 6.111, 19.958], [8.039, 1.895, 23.538], [1.071, 10.018, 18.453], [8.107, 6.021, 19.96], [2.857, 2.181, 19.492], [8.044, 7.145, 23.533], [1.042, 5.781, 22.064], [6.227, 7.308, 19.405], [1.039, 4.342, 23.593], [9.804, 3.523, 17.784], [4.425, 0.728, 19.784], [4.288, 10.36, 16.006], [4.541, 4.336, 23.587], [0.955, 4.931, 18.171], [1.022, 6.031, 19.944], [9.799, 1.944, 21.583], [2.794, 8.44, 23.166], [1.442, 1.19, 14.889], [6.558, 6.046, 17.897], [8.185, 9.441, 16.058], [8.025, 8.512, 19.582], [8.041, 4.337, 23.589], [6.235, 8.771, 17.842], [9.795, 9.914, 21.78], [2.499, 6.268, 17.795], [1.171, 3.34, 19.478], [6.292, 4.662, 21.774], [2.855, 7.405, 19.473], [1.083, 8.542, 19.832], [4.544, 7.143, 23.533], [2.792, 7.191, 21.579], [9.803, 7.194, 21.58], [2.747, 9.005, 17.887], [8.041, 5.776, 22.062], [9.768, 6.095, 17.914], [2.79, 4.664, 21.778], [8.042, 0.526, 22.066], [4.545, 9.585, 23.591], [8.041, 9.586, 23.592], [1.045, 9.59, 23.596], [6.307, 2.256, 19.268], [9.114, 6.668, 9.902], [7.688, 2.355, 15.866], [3.689, 8.679, 11.709], [6.781, 3.364, 17.602], [4.501, 4.957, 17.651], [8.184, 0.77, 19.763], [4.991, 7.03, 13.762], [2.285, 9.58, 14.12], [10.457, 8.382, 15.916], [10.074, 0.945, 17.802], [2.936, 7.439, 15.921], [9.818, 2.382, 15.081]]}, "structure_after_r2SCAN": {"cell_angstrom": [10.5, 10.5, 29.0], "elements": "Si Si Si O O Si O Si O O O O O Si O Si O Si O O O Si O O Si O O O O O Si Si Si O Si Si O Si O O O O Si O Si O O O O O Si Si O O O Si Si O O O Si O O Si O O O O O O O O O O Hf O Hf Hf Hf O O Hf O O O O O O Hf Hf O Hf Hf O O Hf Hf O O Hf Hf Hf O O O Hf O Hf O Hf Hf O O O O O Hf O O Hf O O O O O O O O O O Hf O O O O O Hf O O Hf O O O Hf Ag Ag Ag O Ag O Ag Ag Ag O Ag O", "tags": "011111111000010101011101111100100011001111100111110000000001000010010111211122221121122112212122121221212111221211121122111121211211222121222221111111111111", "positions_angstrom": [[6.223, 4.49, 6.772], [6.305, 4.508, 9.856], [10.077, 3.382, 11.845], [4.758, 4.988, 13.212], [0.427, 8.156, 13.703], [1.275, 5.556, 11.017], [0.938, 5.045, 9.5], [9.883, 9.071, 12.896], [10.49, 4.979, 11.915], [4.187, 0.811, 6.122], [7.568, 8.087, 6.223], [6.368, 3.982, 8.3], [7.666, 4.291, 6.024], [5.276, 10.262, 14.567], [9.73, 7.758, 7.704], [7.498, 2.259, 11.525], [4.166, 2.169, 8.316], [0.323, 1.424, 13.747], [9.373, 4.705, 7.959], [0.699, 2.464, 12.543], [3.701, 2.76, 12.302], [4.672, 1.509, 12.158], [4.89, 8.663, 6.577], [10.023, 0.164, 13.139], [7.522, 9.34, 14.555], [4.734, 7.148, 10.842], [6.935, 6.025, 10.196], [6.646, 9.007, 10.737], [3.679, 10.112, 8.415], [10.27, 10.38, 7.432], [7.231, 10.2, 9.734], [9.988, 9.17, 8.446], [6.169, 7.696, 7.032], [6.127, 0.39, 8.597], [6.1, 7.524, 10.196], [4.038, 4.34, 11.962], [9.416, 6.224, 5.675], [9.2, 7.764, 6.17], [9.887, 3.11, 10.252], [2.59, 4.971, 11.645], [4.445, 0.334, 13.285], [10.009, 8.738, 11.286], [1.084, 8.734, 10.698], [8.571, 9.499, 9.123], [10.389, 3.931, 8.971], [5.954, 8.711, 14.373], [7.769, 0.892, 10.704], [7.314, 3.477, 10.516], [1.391, 7.139, 10.872], [8.326, 8.761, 13.288], [9.216, 4.729, 6.328], [3.746, 9.859, 6.795], [6.428, 7.874, 8.656], [5.076, 3.48, 6.167], [2.205, 9.547, 6.255], [0.645, 10.102, 6.099], [0.906, 2.618, 6.429], [0.977, 9.071, 9.066], [0.717, 1.18, 5.627], [4.861, 4.33, 10.532], [3.995, 2.358, 6.696], [5.842, 6.102, 6.734], [2.51, 2.918, 6.304], [4.596, 0.791, 9.078], [4.521, 0.844, 10.68], [0.59, 2.769, 8.049], [10.373, 3.712, 5.753], [1.94, 9.723, 11.577], [10.183, 8.895, 5.404], [6.824, 0.363, 14.529], [8.682, 2.834, 12.489], [6.179, 2.035, 12.407], [9.991, 4.36, 21.565], [6.524, 0.47, 17.765], [8.267, 4.494, 18.081], [1.976, 3.577, 16.497], [1.242, 0.225, 21.858], [6.491, 8.133, 22.955], [2.987, 2.887, 22.958], [6.491, 9.607, 21.566], [4.732, 8.28, 19.412], [9.954, 1.892, 19.279], [6.49, 1.635, 21.373], [1.204, 0.494, 19.797], [8.248, 3.044, 19.556], [4.739, 1.59, 23.33], [1.241, 1.595, 23.33], [2.472, 0.907, 17.58], [4.826, 9.699, 17.935], [9.99, 2.889, 22.958], [2.992, 9.61, 21.572], [9.996, 7.132, 19.301], [6.488, 2.885, 22.957], [10.106, 8.59, 17.761], [1.241, 6.843, 23.331], [9.994, 8.138, 22.959], [0.981, 1.933, 16.394], [2.991, 1.637, 21.372], [4.669, 2.94, 18.994], [4.74, 0.223, 21.857], [4.738, 5.472, 21.851], [8.139, 9.608, 17.945], [6.494, 6.883, 21.368], [4.713, 5.816, 19.73], [8.236, 1.59, 23.329], [1.271, 9.715, 18.251], [8.302, 5.714, 19.744], [3.043, 1.896, 19.297], [8.242, 6.84, 23.324], [1.24, 5.476, 21.855], [6.42, 7.01, 19.194], [1.237, 4.037, 23.384], [9.999, 3.235, 17.586], [4.608, 0.444, 19.594], [4.427, 10.207, 15.889], [4.739, 4.031, 23.379], [1.143, 4.651, 17.971], [1.208, 5.727, 19.736], [9.997, 1.639, 21.374], [2.991, 8.136, 22.957], [1.611, 0.983, 14.647], [6.785, 5.786, 17.659], [8.358, 9.234, 15.888], [8.216, 8.211, 19.395], [8.239, 4.033, 23.38], [6.42, 8.493, 17.648], [9.993, 9.61, 21.571], [2.694, 5.965, 17.607], [1.354, 3.037, 19.259], [6.49, 4.357, 21.565], [3.066, 7.105, 19.277], [1.279, 8.24, 19.618], [4.742, 6.838, 23.324], [2.989, 6.887, 21.371], [10.001, 6.889, 21.372], [2.955, 8.702, 17.683], [8.239, 5.472, 21.853], [9.969, 5.818, 17.694], [2.988, 4.359, 21.569], [8.24, 0.222, 21.858], [4.743, 9.28, 23.382], [8.239, 9.282, 23.383], [1.243, 9.285, 23.388], [6.473, 1.984, 19.087], [9.115, 6.759, 10.164], [7.891, 2.253, 15.666], [3.712, 8.606, 11.925], [6.912, 3.113, 17.422], [4.735, 4.685, 17.33], [8.398, 0.465, 19.575], [5.132, 6.866, 13.779], [2.358, 9.353, 14.273], [10.641, 8.085, 15.76], [10.277, 0.654, 17.607], [3.098, 7.124, 15.748], [9.996, 2.171, 14.931]]}, "run_times": ["melt and quench of 2 cells with the learned potential PET-MAD, 64 runs (156 atoms): 2,082 to 5,046 s each on 4 vCPUs (AMD EPYC, Intel Xeon).", "r²SCAN relaxation, 124 runs (156 atoms): 103 to 966 s each on 16 vCPUs (AMD EPYC, Intel Xeon).", "HSE06 single point, 4 runs (156 atoms): 426 to 676 s each on 16 vCPUs (AMD EPYC, Intel Xeon)."]}